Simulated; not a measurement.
{"formula": "Ba2La3Si3O12F", "space_group": "P6_3/m", "property": "effective masses", "method": {"name": "r²SCAN without spin–orbit coupling or phonons, as the bare bands' conductivity masses, averaged over each edge's carriers at 300 K", "program": "The DFT code and BoltzTraP2 26.3.1"}, "notes": ["A carrier's mass is the harmonic mean over directions.", "The distance to the next band is the least at one k-point, among the states within 0.1 eV of the edge.", "A density-of-states mass gives the effective density of states at 300 K, and can lie under the conductivity mass where a band isn't parabolic.", "Values are capped at 50 mₑ. A heavier mass is only rough, and the interpolation's noise can make it far too light.", "The remaining notes are on the crystal's structure and ground state.", "The gap in r²SCAN is typically 20 to 30% too narrow, by our tests."], "caution": "Some of these results are doubtful; see the notes after them.", "structure": {"cell": {"a": 9.937, "c": 7.395}, "sites": [["Ba", "4f", "1/3", "2/3", 0.0029], ["La", "6h", 0.2566, 0.0071, 0.25], ["Si", "6h", 0.0193, 0.638, 0.25], ["O", "6h", 0.0906, 0.5211, 0.25], ["O", "6h", 0.457, 0.2882, 0.25], ["O", "12i", 0.0866, 0.7555, 0.0752], ["F", "2a", 0, 0, 0.25]], "relaxed_in": "r²SCAN", "starting_structure": "a calculated one from the Open Quantum Materials Database"}, "values": {"electron_mass_mₑ": 37, "electron_masses_by_direction_mₑ": {"in the ab plane": "over 50", "along c": 17}, "electron_density_of_states_mass_mₑ": 12, "effective_density_of_conduction_states_at_300_K_per_cm3": 1e+21, "conduction_bottom_at": "Γ", "distance_to_the_next_conduction_band_eV": 0.0, "hole_mass_mₑ": 5.1, "hole_masses_by_direction_mₑ": {"in the ab plane": 8.0, "along c": 3.0}, "hole_density_of_states_mass_mₑ": 4.9, "effective_density_of_valence_states_at_300_K_per_cm3": 2.8e+20, "valence_top_at": "Γ", "distance_to_the_next_valence_band_eV": 0.04}, "ground_state": {"method": "r²SCAN", "program": "dft", "energy_above_hull_meV_per_atom": 0, "magnetic_order": "none"}, "notes_on_the_results": {"notes": ["Electrons, whose edge lies at Γ: 88 mₑ in the ab plane and 17.2 along c, with a harmonic mean of 37.1. Their density-of-states mass, with all bands and valleys, is 12.0 mₑ. At the edge's own wavevector, the next band lies 0.10 eV higher. Among the states within 0.1 eV of the edge, that vertical distance falls to zero."], "on_the_method": {"known_error": "We have no test on bands as narrow as its electrons' and holes', whose masses depend strongly on the functional, and whose real carriers often hop as small polarons."}}, "run_times": {"this_property": ["r²SCAN single point with band energies, 4 runs (42 atoms, 3×3×3 k-mesh): from 16 s (bands at 20 k-points) to 2.0 min (bands at 320 k-points) on 16 vCPUs (AMD EPYC), summing to 4.5 min.", "BoltzTraP2, band interpolation and Boltzmann transport (42 atoms, 53 bands, 96 irreducible k-points): 7 s on 4 vCPUs (Intel Xeon).", "Together these used 73 vCPU-minutes."]}}